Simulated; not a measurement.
{"formula": "Sb2O5", "space_group": "C2/c", "property": "the cohesive energy, and the share of it that comes from correlation", "method": {"name": "AFQMC on cohesion, starting from the crystal as relaxed in r²SCAN", "program": "Our DFT code; VASP 6.6.1", "as_run": ["Our DFT code calculated the energy by auxiliary-field quantum Monte Carlo (AFQMC) for the structure that r²SCAN relaxed, in a supercell of 14 atoms at one k-point, with a basis made from PBEsol's orbitals. VASP carried it to the infinite crystal by the random-phase approximation (RPA) on Hartree–Fock orbitals."], "by_quantity": ["cohesive energy: AFQMC"], "in_general": "Auxiliary-field quantum Monte Carlo (AFQMC), without a constraint, in a supercell of up to 168 electrons, carried to the infinite crystal by Hartree–Fock and the random-phase approximation (RPA). It leaves out vibrations and spin–orbit coupling. Our DFT code does the random walk, with harder atomic datasets than a ground state's, at their own cutoff. VASP gives Hartree–Fock and the RPA. Our own scripts choose the supercells, extrapolate in the basis and the k-mesh, and add the parts.", "caveats": ["The error is judged from tests against measurements, the walk's noise and the supercell's shape.", "This is the usual monoclinic Sb₂O₅. An early report has it as cubic."]}, "notes": ["Our DFT code calculated the energy by auxiliary-field quantum Monte Carlo (AFQMC) for the structure that r²SCAN relaxed, in a supercell of 14 atoms at one k-point, with a basis made from PBEsol's orbitals. VASP carried it to the infinite crystal by the random-phase approximation (RPA) on Hartree–Fock orbitals."], "caution": "Some of these results are doubtful; see the notes after them.", "values": {"cohesive_energy_by_AFQMC_in_eV_per_atom": 4.13, "correction_by_AFQMC_to_the_cohesive_energy_in_eV_per_atom": -0.04, "share_of_the_cohesive_energy_that_comes_from_correlation_in_%": 58}, "structure": {"cell": {"a": 12.697, "b": 4.807, "c": 5.447, "beta": 103.74}, "sites": [["Sb", "8f", 0.1381, 0.241, 0.2805], ["O", "4e", 0, 0.4191, 0.25], ["O", "8f", 0.1029, 0.0848, 0.951], ["O", "8f", 0.2026, 0.4209, 0.6234]], "relaxed_in": "r²SCAN", "starting_structure": "a measured one from the Crystallography Open Database"}, "notes_on_the_results": {"notes": ["Cohesive energy by AFQMC: 4.13 ± 0.09 eV per atom, from free atoms that are calculated in the same way, without zero-point motion.", "r²SCAN itself gives 4.17 eV per atom, so the correction by AFQMC is −0.04 ± 0.09.", "That correction is no more than its error, so it doesn't settle whether the two methods disagree.", "On the same structure, Hartree–Fock gives 1.75 eV per atom, and with the RPA's correlation on its orbitals it gives 3.56. The walk adds 0.57 to that, since at a complete basis the RPA overstates the free atoms' correlation more than the crystal's. So correlation gives 58 ± 1% of the cohesive energy.", "The error is judged from tests against measurements, the walk's noise and the supercell's shape. Much of it cancels between two forms of one formula, whose corrections have differed by about 0.02 eV per atom in our runs. The walk had 260 orbitals, and was carried to a complete basis by walking with more for each electron in the same cell. The last part of that way is by a rule that we fitted on smaller crystals and free atoms. It adds 0.44 eV per atom to the walk's correction of the crystal's energy by the RPA, which the free atoms' calculated part largely cancels."], "on_the_method": {"uncertainty_of_the_calculation": {"cohesive energy": "0.09 eV per atom"}}}, "run_times": {"this_calculation": ["Our DFT code, PBEsol ground state (14 atoms, 18 k-points): 3 s on 4 vCPUs (AMD EPYC).", "Our DFT code, free-projection AFQMC energy with its PBEsol orbitals (14 atoms, 1 k-point, 80 correlated electrons, 260 orbitals, statistical error of 0.9 meV per atom): 14 min on 32 vCPUs (AMD EPYC).", "Our DFT code, free-projection AFQMC energy with its PBEsol orbitals (14 atoms, 1 k-point, 80 correlated electrons, 480 orbitals, statistical error of 0.6 meV per atom): 65 min on 60 vCPUs (Intel Xeon)."]}}